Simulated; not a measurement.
{"formula": "BaSrAg", "space_group": "C2/m", "property": "orbital make-up of the electronic states", "method": {"name": "r²SCAN, with Löwdin's projections of the states", "program": "our DFT code", "known_error": "In our tests on 61 crystals, our DFT code and VASP agreed within 0.05 eV on a centre and 1 point on a share nine times in ten, but another choice of orbitals often changes a share by 10 to 60% of itself, and typically moves a centre by 0.1 eV, or by 0.3 for an early metal's d and 0.7 for a metal's p."}, "notes": ["Our DFT code projects the states on free atoms' orbitals, made orthogonal by Löwdin's method, and our own script averages over energy, so counts and shares are approximate.", "A shell's centre is the mean energy of the middle 80% of its filled states, over all its element's atoms, and its marks are the means around their 10% and 90% points. Its count includes its share of the bonds, so a formally empty shell has one too.", "Energies are from the Fermi level, and states are counted down to −12 eV, or −17 for Ba 5p. A shell may have gaps between its marks, so its centre is a mean and needn't be a level. Weight in a distant band can pull a mark far out, and the centre too.", "Densities of states are of both spins, and are converged to about 5%, except beside narrow peaks and in dips. Those at the Fermi level are averaged over about 0.1 eV, so beside a steep edge they take in its tail.", "The rest of the states lies in shells that aren't named, such as most elements' outer s, or in no orbital, as between the atoms. Most metals' empty p shells aren't projected on, so their neighbours' counts and shares take in part of that weight.", "The empty d shells of Ba and Sr are projected on for the shares, and not for the counts.", "The d shells of Ba and Sr are wide enough to take in part of the neighbours' states, so their weight at the Fermi level can be too high.", "These states are calculated without spin–orbit coupling, which would split Ba 5p."], "values": {"filled_shells": {"Ba 5p": {"electrons_per_atom": 6.0, "centre_eV": -14.51, "lower_mark_eV": -14.6, "upper_mark_eV": -14.4}, "Ag 4d": {"electrons_per_atom": 9.9, "centre_eV": -4.97, "lower_mark_eV": -5.3, "upper_mark_eV": -4.7}}, "states_at_the_fermi_level_per_eV_per_atom": 0.83, "mean_states_per_eV_per_atom_in_ranges_from_the_fermi_level": {"−1.5 to 0 eV": 0.6, "−0.3 to 0 eV": 0.8, "0 to 0.3 eV": 0.91, "0 to 1.5 eV": 1.22}, "shares_at_the_fermi_level_percent": {"Ba 5d": 42, "Sr 4d": 31, "Ag 4d": 1, "the rest": 26}, "states_at_the_fermi_level_per_eV_per_atom_of_its_element": {"Ba 5d": 1.04, "Sr 4d": 0.77, "Ag 4d": 0.026}}, "structure": {"cell": {"a": 14.908, "b": 4.5, "c": 9.743, "beta": 127.47}, "sites": [["Ba", "4i", 0.081, 0, 0.3814], ["Sr", "4i", 0.3226, 0, 0.9182], ["Ag", "4i", 0.3838, 0, 0.3195]], "relaxed_in": "r²SCAN", "starting_structure": "a calculated one from the Alexandria database"}, "ground_state": {"method": "r²SCAN", "program": "our DFT code", "energy_above_hull_meV_per_atom": null, "magnetic_order": "antiferromagnetic", "kind_of_order_is_decided_in_this_method": null}, "notes_on_the_results": {"notes": ["Within 1.5 eV of the Fermi level the density of states, per eV and atom and averaged over about 0.1 eV, is highest (1.47) at +1.15 eV. Within 1.5 eV of the Fermi level it is lowest (0.34) at the lower end of that range.", "The remaining notes are on the crystal's structure and ground state.", "The spin density's absolute value adds up to 0.66 μB per formula unit, and the moments within atomic spheres, without their signs, to 0.03. Before it's relaxed, this state lies 4.1 meV per atom below the one without spin, and 4.3 on a finer k-mesh. Another pattern of the spins is too close in energy to rank, so the pattern is in doubt, and with it the bands near the Fermi level. DFT often gives a metal weak moments that the real one lacks, so this one's may not be real.", "The energy above the hull has no value, since the competing phases weren't searched for spins that no one atom holds, which could lower them too."]}, "run_times": {"this_property": ["Our DFT code, r²SCAN single point with density of states, 4 runs (12 atoms, 192 k-points, 1,125-point k-mesh for the density of states, spin-polarised): 7.0 to 18 min each on 16 vCPUs (Intel Xeon), summing to 41 min.", "Of these, the runs added for the analysis of the shells (methods run: r²SCAN) used 4.5 vCPU-hours.", "Of these, the runs added for the analysis of the Fermi level (methods run: r²SCAN) used 6.6 vCPU-hours.", "A calculation may also rest on runs that weren't added for it."]}}